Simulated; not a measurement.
{"formula": "CsAgCuCl4", "space_group": "P2_1/m", "property": "relaxed structure and formation energy", "method": {"name": "r²SCAN+U+rVV10 (U = 3 eV on Cu)", "program": "dft", "known_error": "On oxides, oxysalts and halides of mono- and divalent Cu in our tests, each left out of the fit of its elements' energies, it missed measured formation enthalpies by 0.02 eV per atom on average. Its competing phases and elements may have used any of our builds. Put on one zero, their energies agreed within 0.13 meV per atom in nine of ten, but about one magnetic run in fifty ended in another state."}, "notes": ["DFT took every step of the relaxation. No distortion of lower symmetry was looked for, except any that an order of spins or orbitals brings, so the crystal may be unstable against one.", "The hull is built from a list of measured and predicted phases of these elements, in the same method. Most of those were relaxed by a learned potential and then loosely by DFT, which in a few left the potential's cell as it was.", "The energies of the metals with a U, and of O₂, F₂ and Cl₂, each have a shift that is fitted to measured formation enthalpies.", "A label such as Cl1 counts that element's sites, in the structure's order.", "The formation energy is relative to bcc Cs, fcc Ag, Cu's fitted energy and Cl₂'s fitted energy.", "Our list of phases has no other structure of this formula, so none was compared.", "In our tests on five chlorides and bromides, the gap in r²SCAN with a U was up to 1.5 eV too narrow.", "r²SCAN+U+rVV10 can choose the wrong magnetic order, or give one to a crystal that really has none.", "Where Cu is beyond divalent, the gap and the moments can be false: r²SCAN with a U gave both to LaCuO₃, whose films are paramagnetic metals (Wang et al., arXiv:2504.07369, 2025)."], "caution": "Some of these results are doubtful; see the notes after them.", "structure": {"cell": {"a": 5.956, "b": 7.157, "c": 9.11, "beta": 108.01}, "sites": [["Cs", "2e", 0.2261, 0.25, 0.4114], ["Ag", "2e", 0.6122, 0.25, 0.9829], ["Cu", "2e", 0.1518, 0.25, 0.8165], ["Cl", "2e", 0.0505, 0.25, 0.0312], ["Cl", "2e", 0.8224, 0.25, 0.6232], ["Cl", "4f", 0.3725, -0.0044, 0.78]], "relaxed_in": "r²SCAN+U+rVV10 (U = 3 eV on Cu)", "before_relaxation": {"source": "a calculated one from the Alexandria database", "space_group": "P2_1/m", "cell": {"a": 6.178, "b": 7.382, "c": 9.498, "beta": 108.64}, "sites": [["Cs", "2e", 0.2263, 0.25, 0.3966], ["Ag", "2e", 0.6067, 0.25, 0.9933], ["Cu", "2e", 0.1378, 0.25, 0.808], ["Cl", "2e", 0.0282, 0.25, 0.0115], ["Cl", "2e", 0.8313, 0.25, 0.5995], ["Cl", "4f", 0.3643, 0.0035, 0.7933]]}}, "values": {"formation_energy_eV_per_atom": -1.125, "energy_above_hull_meV_per_atom": 71, "band_gap_eV": 0.36, "gap_is_direct": false, "least_direct_gap_eV": 0.39, "density_g_per_cm3": 4.01, "volume_Å3_per_atom": 26.38, "magnetic_order": "antiferromagnetic", "kind_of_order_is_decided_in_this_method": false, "net_moment_μB_per_formula_unit": 0.0, "dimensions_of_bonding": 3, "is_polar": false, "nearest_neighbours_Å": {"Cu–Cl": 2.19, "Ag–Cl": 2.51, "Cs–Cl": 3.29}, "neighbours": {"Cs": "11 Cl at 3.29 to 3.87 Å and 1 Cu at 3.85 Å", "Ag": "5 Cl (1 at 2.51, 2 at 2.67 and 2 at 2.76 Å) and 1 Cu at 2.69 Å", "Cu": "4 Cl (1 at 2.19, 1 at 2.22 and 2 at 2.33 Å) and 1 Ag at 2.69 Å [CuCl₄ tetrahedron, angles 103 to 116°]", "Cl1": "1 Cu at 2.22 Å, 1 Ag at 2.51 Å (Cu–Cl–Ag 113°) and 1 Cs at 3.29 Å", "Cl2": "1 Cu at 2.19 Å and 4 Cs (1 at 3.48, 1 at 3.52 and 2 at 3.60 Å)", "Cl3": "1 Cu at 2.33 Å, 2 Ag at 2.67 and 2.76 Å and 3 Cs (1 at 3.68, 1 at 3.80 and 1 at 3.87 Å)"}, "shortest_distances_of_other_pairs_Å": {"Ag–Ag": 3.87}, "lowest_mixture_of_other_formulas": [{"formula": "CsCuCl3", "space_group": "P6_122", "share_of_atoms": 0.714, "formation_energy_eV_per_atom": -1.427, "structure_is_from": "the Materials Project"}, {"formula": "AgCl", "space_group": "Fm-3m", "share_of_atoms": 0.286, "formation_energy_eV_per_atom": -0.617, "structure_is_from": "the Materials Project"}], "energy_above_that_mixture_meV_per_atom": 71, "lower_form_from_a_second_start": {"space_group": "P2_1/m", "cell": {"a": 5.341, "b": 7.312, "c": 10.039, "beta": 104.62}, "sites": [["Cs", "2e", 0.2193, 0.25, 0.3672], ["Ag", "2e", 0.5772, 0.25, 1.0069], ["Cu", "2e", 0.0871, 0.25, 0.7902], ["Cl", "2e", 0.0582, 0.25, 0.0056], ["Cl", "2e", 0.8221, 0.25, 0.5849], ["Cl", "4f", 0.3553, -0.0012, 0.7909]]}}, "notes_on_the_results": {"notes": ["The lowest orders that were compared lie within 1 meV per magnetic atom of each other, so in this method the crystal would order only below about 10 K, if at all, unless other pairs of spins couple more strongly.", "Through its 5 Cl, Ag shares edges with 2 Ag and 1 Cu, and corners with 3 Cu. Through its 4 Cl, Cu shares an edge with 1 Ag, and corners with 3 Ag. That count leaves out Cs.", "Started from a learned potential's guess instead, DFT relaxes the crystal into another form, with space group P2_1/m and 27.10 Å³ per atom, which is 5 meV per atom lower. That form is antiferromagnetic, with moments of up to 0.51 μB within atomic spheres.", "Neighbours in that form: Cs has 9 Cl at 3.40 to 3.70 Å. Ag has 6 Cl at 2.57 to 2.86 Å and 1 Cu at 2.95 Å [AgCl₆ octahedron, uneven bonds, angles 77 to 103°]. Cu has 4 Cl (1 at 2.19, 1 at 2.21 and 2 at 2.33 Å) and 1 Ag at 2.95 Å [CuCl₄, with angles of 101, 104, 105 and 137°]. Cl1 has 1 Cu at 2.21 Å, 2 Ag at 2.57 and 2.77 Å and 1 Cs at 3.51 Å. Cl2 has 1 Cu at 2.19 Å and 4 Cs (1 at 3.40, 1 at 3.41 and 2 at 3.70 Å). Cl3 has 1 Cu at 2.33 Å, 2 Ag at 2.68 and 2.86 Å and 2 Cs at 3.58 Å. The shortest Ag–Ag distance is 3.74 Å.", "The other values and the later notes are of the crystal, and not of that form.", "The magnetic order is undecided, since the lowest states are too close to rank with confidence.", "The gap depends on the order: in r²SCAN+U+rVV10 and on the same k-points, another state, with a net moment of 1.0 μB per formula unit, has a gap that is 0.21 eV narrower.", "Occupations of the d shells' natural orbitals, out of 1 for each spin, with U = 3 eV on Cu: Cu, majority 1.00 × 3, 0.99 × 2 and minority 1.00 × 3, 0.99, 0.49.", "The electrons with a U may settle in several states, and this is the lowest that a search found in this cell.", "The band gap is indirect, from the zone-boundary point k = (0, 0, 0.5) to the zone-boundary point k = (0.5, 0, −0.5). The least direct gap lies at the zone-boundary point k = (0, 0, 0.5). Here k is in the reciprocal axes of the conventional cell."]}, "run_times": {"relaxation_and_ground_state": ["The learned potential PET-MAD, first guess at the structure, which DFT may not use (14 atoms): 14 s on 4 vCPUs (Intel Xeon).", "r²SCAN+U+rVV10 single point, 9 runs (14 atoms): from 12 s (36 k-points, light settings) to 52 s (24 k-points, spin-polarised) on 4 vCPUs (Intel Xeon), summing to 4.3 min.", "r²SCAN+U+rVV10 single point, 37 runs (spin-polarised): from 8 s (14 atoms, 36 k-points, light settings) to 60 s (28 atoms, 63 k-points) on 16 vCPUs (Intel Xeon), summing to 13 min.", "r²SCAN+U+rVV10 search for the lowest filling of the orbitals, 3 runs (14 atoms, 6 k-points, spin-polarised, light settings): 57 s to 15 min each on 4 vCPUs (Intel Xeon), summing to 24 min.", "r²SCAN+U+rVV10 search for the lowest filling of the orbitals (28 atoms, 5 k-points, spin-polarised, light settings): 30 s on 16 vCPUs (Intel Xeon).", "r²SCAN+U+rVV10 relaxation, 3 runs (14 atoms, spin-polarised): from 25 s (48 k-points, 5 steps) to 34 s (48 k-points, 7 steps) on 16 vCPUs (Intel Xeon), summing to 91 s.", "r²SCAN+U+rVV10 single point with band energies, 2 runs (14 atoms, 120 k-points, spin-polarised): 52 s (bands at 33 k-points) and 73 s (bands at 128 k-points) on 16 vCPUs (Intel Xeon).", "Together these used 6.5 vCPU-hours."]}}